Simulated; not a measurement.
{"formula": "CaZrAs", "space_group": "I4/mmm", "property": "electric field gradients and quadrupole couplings", "method": {"name": "r²SCAN", "program": "dft", "known_error": "In our tests on 74 crystals, 83 quadrupole couplings of various elements lay typically 10% from the measured ones, and within 25% four times in five, though small ones can be far off."}, "notes": ["The gradients are for atoms at rest. Vzz is the tensor's principal value of largest size. A coupling is the size of eQVzz/h, for the isotope's tabulated quadrupole moment Q (Stone, IAEA, INDC(NDS)-0833, 2021)."], "caution": "Some of these results are doubtful; see the notes after them.", "structure": {"cell": {"a": 4.168, "c": 16.059}, "sites": [["Ca", "4e", 0, 0, 0.1758], ["Zr", "4c", 0, 0.5, 0], ["As", "4e", 0, 0, 0.3717]], "relaxed_in": "r²SCAN", "starting_structure": "a calculated one from the Alexandria database"}, "values": {"sites": {"Ca": {"Vzz_1e21_V_per_m2": -1.49, "asymmetry": 0.0, "isotope": "43Ca", "quadrupole_coupling_size_MHz": 1.47, "highest_NQR_line_MHz": 0.315}, "Zr": {"Vzz_1e21_V_per_m2": -1.02, "asymmetry": 0.36, "isotope": "91Zr", "quadrupole_coupling_size_MHz": 4.34, "highest_NQR_line_MHz": 1.27}, "As": {"Vzz_1e21_V_per_m2": 1.4, "asymmetry": 0.0, "Vzz_axis": "along c (towards a neighbouring Ca)", "isotope": "75As", "quadrupole_coupling_size_MHz": 10.5, "highest_NQR_line_MHz": 5.26}}}, "ground_state": {"method": "r²SCAN", "program": "dft", "energy_above_hull_meV_per_atom": 113, "magnetic_order": "none"}, "notes_on_the_results": {"notes": ["By Löwdin's projections, As's p orbital along the axis of Vzz holds 1.37 electrons, and the two across it 1.37 each on average. These counts move charge from anions to cations, so they compare only between sites with like neighbours, and to about 0.03 electron. In our tests an imbalance of under 0.2 electron followed the gradient poorly.", "At Ca and Zr, a coarser mesh of k-points may change the gradient by up to a quarter, or by 0.04 × 10²¹ V/m² where it is small."]}, "run_times": {"this_property": ["r²SCAN single point with electric field gradients (6 atoms, 3,087 k-points): 20 s on 16 vCPUs (Intel Xeon).", "r²SCAN single point with electric field gradients (6 atoms, 1,600 k-points): 28 s on 4 vCPUs (Intel Xeon).", "r²SCAN single point (6 atoms, 675 k-points): 29 s on 4 vCPUs (Intel Xeon).", "Together these used 9.1 vCPU-minutes."]}}